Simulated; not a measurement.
{"subject": "Diffusion of one Ir adatom on Ti(0001) under 3% of biaxial compression", "series": ["Adatoms on Ti(0001) under 3% of biaxial compression, in which the adatom changes", "Ir adatoms on Ti(0001), under strain, in which the biaxial strain changes"], "substrate": "The cell has Ti₆₄ and one adatom, in 11.26 × 11.26 Å at 60°, and is 22.2 Å high. It was cut from the hcp crystal (a = 2.901 Å in PBEsol, and r²SCAN+rVV10's c/a of 1.580), with close-packed rows along x, and its lowest 32 atoms are held. In PBEsol the slab's moments of over 0.3 μB are all parallel. The clean slab was relaxed in each semilocal method, also from one random shake, after which it distorted by up to 0.34 Å in PBEsol (which lowers the cell by 0.03 eV). Each method keeps its own lowest structure, and the others' began from r²SCAN+rVV10's. No other reconstruction was tried, whatever the real face does.", "method": {"PBEsol": "Plane-wave PAW in the DFT code, with a cutoff of 420 eV (the middle of a smooth one), 3 × 3 k-points centred on Γ, Gaussian smearing of 0.15 eV extrapolated to zero, and a dipole correction. Spin is collinear, with a free moment. Each site and saddle is converged to 0.03 eV/Å on DFT's own forces, and each saddle's DFT curvature along its path is negative or nearly zero, unless a doubt says otherwise. Forces had an SCF tolerance of 1e-6 eV an atom, which is looser than the default. Each energy had the default, and the program's search for lower electronic states. In a magnetic slab that search keeps the order of the slab's moments.", "r²SCAN+rVV10": "Converged in the same way at its own lattice constant (+0.9%), with a cutoff of 570 eV. PBEsol's points didn't give its barriers, so it had a search of its own, from those paths.", "RPBE": "Converged in the same way at its own lattice constant (+2.3%), with a cutoff of 420 eV. Its points began at PBEsol's, and it had no search of its own for other sites or paths.", "search": "The learned potential PET-MAD-S v1.6.0, corrected to this case's 191 PBEsol points, proposed the structures. From 25 unlike places it found 15 sites and traced 26 paths between sites, and 6 exchanges with one surface atom, of which DFT followed the lowest if it came within about 0.6 eV of the hops. Every energy here is DFT's, but which sites a saddle joins, and the stability of each point in other directions, rest on that corrected potential. An exchange that DFT didn't follow can still end far below the adatom's lowest site.", "left_out": "The energies have no zero-point or thermal part, and no spin–orbit coupling. The cell is neutral, and the surface has no defects but those named."}, "known_errors": ["No measurement on a strained, capped, alloyed or partly covered metal was compared. Against 87 measured barriers on flat faces, mostly of metals, r²SCAN+rVV10's median error is 26% (0.08 eV), more often too high than too low, which misses our mark of 20%. Between cases that share an adatom or a substrate and differ by over 0.1 eV, it has the right order in 169 of 186 pairs, with a mean error of 47% of the mean difference. The measurements have errors too, and those of different laboratories sometimes differ severalfold. On the 67 that all three have, the median errors are 25% in r²SCAN+rVV10, 26% in PBEsol and 19% in RPBE.", "Against 26 measured adsorption energies of metal atoms, nearly all on metals, r²SCAN+rVV10's median error is 26% (0.53 eV; always guessing the measured median gives 15%), and it binds too strongly in 21. That misses our mark of 10%.", "A harder search from other starts, begun on another potential, was made for 24 random cases of this sort. It changed none of 31 barriers by over 0.03 eV, and 2 more had a value in only one of the searches. Rearranged structures are only met by chance, and it met one over 0.1 eV below the usual search's lowest in 1 of those cases. In one its lowest site was 1.6 eV (20%) higher.", "In 15 random cases on flat metals, two more layers with a finer k-mesh and more vacuum changed barriers by a mean of 0.01 eV (2% of their mean size) and at most 0.03 eV, and adsorption energies by a mean of 0.04 eV (1% or less of their mean size) and at most 0.14 eV. In 1 case the larger cell gave no barrier. In one more the two cells' lowest sites were unlike structures, 2.8 eV apart.", "In 11 random cases on flat metals, a wider cell changed barriers by a mean of 0.01 eV (3% of their mean size) and at most 0.07 eV, and adsorption energies by a mean of 0.04 eV (1% of their mean size) and at most 0.11 eV. In one more the two cells' lowest sites were unlike structures, 1.1 eV apart."], "meanings": "An adsorption energy is from the clean slab and the free atom, and is negative where the atom binds. A barrier for hopping is the highest saddle on the lowest route that was found from the adatom's lowest site to a copy of it, less that site's energy. A structure counts as rearranged, and not as a site, if an atom of the slab has left its place, or if the adatom lies over 2 Å below where it would touch the slab from above (by covalent radii).", "doubts": ["Some of these results are doubtful; see the notes after them."], "energies_eV": {"barrier for hopping, in the easiest direction": {"PBEsol": 0.338, "r²SCAN+rVV10": 0.289, "RPBE": 0.289}, "adsorption energy": {"PBEsol": -9.328, "r²SCAN+rVV10": -8.21, "RPBE": -7.682}}, "agreement_between_methods": ["The barrier for hopping spans 0.049 eV among these 3 methods, or 16% of their mean size.", "The adsorption energy spans 1.646 eV among these 3 methods, or 20% of their mean size.", "They agree on the sign of each energy that more than one of them gives."], "rates_per_second": {"about": "At 25, 100, 250 and 400 °C, for crossing one copy of that saddle from the site that its barrier counts from, by transition-state theory with no tunnelling or recrossing. Every method takes PBEsol's prefactors, which treat the adatom alone, on a held slab, as a quantum harmonic oscillator. The prefactors haven't been checked against measurements, and an error of 0.1 eV in a barrier changes a rate 49-fold at 25 °C and 5.6-fold at 400 °C.", "hopping, in the easiest direction": {"prefactor": "2.1e12, 2.0e12, 2.0e12, 2.0e12 (from vibrations of 2.2, 2.3 and 5.1 THz at the site, and 2.6 and 5.0 THz across the saddle)", "PBEsol": "4.0e6, 5.6e7, 1.1e9, 6.0e9", "r²SCAN+rVV10": "2.7e7, 2.6e8, 3.4e9, 1.4e10", "RPBE": "2.7e7, 2.6e8, 3.4e9, 1.4e10", "fastest_over_slowest": "6.7, 4.6, 3, 2.3"}}, "routes_in_PBEsol": {"barrier for hopping, in the easiest direction": "Routes of this height span the whole plane. On the corrected potential one of them has 18 moves, of 2.6, 0.5, 2.2, 0.4, 2.4, 0.6, 0.6, 2.2, 0.5, 2.3, 2.2, 0.6, 0.6, 2.5, 0.4, 2.2, 0.5 and 2.6 Å, and advances by (5.6, 9.8) Å."}, "sites_and_saddles_in_PBEsol": {"lowest site": {"place": "an fcc hollow (above no atom of the second layer)", "nearest_neighbours_A": "3 Ti at 2.37", "height_over_the_clean_slab's_outermost_atom_A": 1.25, "most_displaced_atom_of_the_slab": "Ti, by 0.25 Å", "adatom's_Hirshfeld_moment_muB_along_the_top_layer's": 0.0, "change_in_the_work_function_eV": 0.0, "atoms_around_the_adatom_A": "Ir 0.00 0.00 0.00; Ti 1.43 0.82 -1.70; Ti -1.45 0.81 -1.69; Ti -0.01 -1.67 -1.69; Ti -0.01 3.13 -1.38; Ti 2.72 -1.59 -1.39; Ti -2.75 -1.60 -1.40; Ti -0.01 1.64 -3.86"}, "saddle of the hop": {"energy_over_the_lowest_site_eV": 0.338, "place": "0.5 Å from an hcp hollow (above an atom of the second layer)", "nearest_neighbours_A": "1 Ti at 2.29, 2 Ti at 2.44", "height_over_the_clean_slab's_outermost_atom_A": 1.31, "most_displaced_atom_of_the_slab": "Ti, by 0.41 Å", "adatom's_Hirshfeld_moment_muB_along_the_top_layer's": 0.0, "change_in_the_work_function_eV": 0.02, "adatom's_rough_share_of_the_motion_along_the_path": 0.68, "atoms_around_the_adatom_A": "Ir 0.00 0.00 0.00; Ti -1.05 -0.61 -1.94; Ti 0.45 1.84 -1.54; Ti 1.82 -0.53 -1.54; Ti 0.37 -2.94 -1.35; Ti -2.36 1.79 -1.35; Ti 0.53 0.31 -3.96; Ti 3.29 1.89 -1.71"}, "other site 1": {"energy_over_the_lowest_site_eV": 0.003, "place": "0.3 Å from an fcc hollow (above no atom of the second layer)", "nearest_neighbours_A": "2 Ti at 2.35, 1 Ti at 2.45", "height_over_the_clean_slab's_outermost_atom_A": 1.26, "most_displaced_atom_of_the_slab": "Ti, by 0.52 Å", "adatom's_Hirshfeld_moment_muB_along_the_top_layer's": 0.0, "change_in_the_work_function_eV": 0.0, "atoms_around_the_adatom_A": "Ir 0.00 0.00 0.00; Ti -1.20 1.01 -1.75; Ti 0.28 -1.54 -1.74; Ti 1.63 0.94 -1.57; Ti -2.38 -1.37 -1.30; Ti 3.06 -1.46 -1.47; Ti 0.27 3.38 -1.48; Ti -1.16 -0.68 -3.89"}, "other site 2": {"energy_over_the_lowest_site_eV": 0.001, "place": "0.3 Å from an fcc hollow (above no atom of the second layer)", "nearest_neighbours_A": "2 Ti at 2.35, 1 Ti at 2.44", "height_over_the_clean_slab's_outermost_atom_A": 1.26, "most_displaced_atom_of_the_slab": "Ti, by 0.38 Å", "adatom's_Hirshfeld_moment_muB_along_the_top_layer's": 0.0, "change_in_the_work_function_eV": 0.0, "atoms_around_the_adatom_A": "Ir 0.00 0.00 0.00; Ti -1.22 0.99 -1.75; Ti 0.26 -1.56 -1.74; Ti 1.62 0.92 -1.58; Ti -2.40 -1.40 -1.30; Ti 0.25 3.35 -1.47; Ti 3.04 -1.47 -1.47; Ti -1.18 -0.70 -3.88"}, "other site 3": {"energy_over_the_lowest_site_eV": 0.002, "place": "0.3 Å from an fcc hollow (above no atom of the second layer)", "nearest_neighbours_A": "2 Ti at 2.35, 1 Ti at 2.45", "height_over_the_clean_slab's_outermost_atom_A": 1.26, "most_displaced_atom_of_the_slab": "Ti, by 0.49 Å", "adatom's_Hirshfeld_moment_muB_along_the_top_layer's": 0.0, "change_in_the_work_function_eV": 0.0, "atoms_around_the_adatom_A": "Ir 0.00 0.00 0.00; Ti 0.26 -1.55 -1.75; Ti -1.21 1.01 -1.74; Ti 1.62 0.94 -1.57; Ti -2.40 -1.38 -1.29; Ti 3.04 -1.46 -1.47; Ti 0.25 3.37 -1.48; Ti -1.18 -0.68 -3.88"}}, "in_the_other_searches": {"r²SCAN+rVV10": {"lowest site": {"place": "0.3 Å from a bridge", "nearest_neighbours_A": "2 Ti at 2.34, 1 Ti at 2.53", "size_of_the_adatom's_moment_muB": 0.08}, "saddle of the easiest hop": {"place": "0.5 Å from an hcp hollow (above an atom of the second layer)", "nearest_neighbours_A": "1 Ti at 2.29, 2 Ti at 2.44", "size_of_the_adatom's_moment_muB": 0.08}}}, "clean_surface": {"work_function_eV": {"PBEsol": 4.47, "r²SCAN+rVV10": 4.09, "RPBE": 4.13}, "top_layer's_d_band_centre_from_the_Fermi_level_eV": {"PBEsol": {"Ti": 1.12}}, "largest_Hirshfeld_moment_of_an_atom_muB": {"PBEsol": 0.34, "r²SCAN+rVV10": 1.49, "RPBE": 1.03}}, "free_atom": {"moment_muB": {"PBEsol": 3.0, "r²SCAN+rVV10": 3.0, "RPBE": 3.0}}, "notes_on_the_results": {"doubts": ["PBEsol converged on a lower minimum than the one given, which the search's last paths don't include, so it may have missed a lower site.", "At the saddle of the hop an atom far from the adatom has moved by 0.4 Å, so its energy probably depends on the cell's size.", "At the other site 1 an atom far from the adatom has moved by 0.5 Å, so its energy probably depends on the cell's size.", "For the lowest site, saddle of the hop, other site 1, other site 2, other site 3 and clean slab, the program warned in PBEsol that it couldn't confirm the electronic state as the lowest.", "For the lowest site and other site 1, the program warned in RPBE that it couldn't confirm the electronic state as the lowest.", "The clean slab takes another structure in PBEsol than in r²SCAN+rVV10, so their values are for unlike surfaces."]}, "run_times": ["r²SCAN+rVV10 relaxation of a bulk metal in the DFT code (2 atoms): 12 s on 8 vCPUs (AMD EPYC).", "r²SCAN+rVV10 relaxation of a clean slab (64 atoms): 1,683 s on 16 vCPUs (AMD EPYC).", "PBEsol relaxation of a bulk metal in the DFT code (2 atoms): 9 s on 8 vCPUs (AMD EPYC).", "PBEsol relaxation of a clean slab, 2 runs (64 atoms): 147 to 1,317 s each on 16 vCPUs (Intel Xeon).", "search for sites and paths on the learned potential PET-MAD-S v1.6.0 (65 atoms): 1,098 s on 8 vCPUs (Intel Xeon).", "PBEsol single points that steer the search in the DFT code, 45 runs (65 atoms): 394 to 2,314 s each on 16 vCPUs (AMD EPYC, AMD EPYC 9755, AMD EPYC 9R45, Intel Xeon, Intel Xeon 6975P-C, Intel Xeon Platinum 8375C, Intel Xeon Platinum 8488C).", "search for sites and paths on the learned potential PET-MAD-S v1.6.0, corrected to the DFT points so far, 12 runs (65 atoms): 376 to 2,207 s each on 16 vCPUs (AMD EPYC, Intel Xeon).", "PBEsol points that settle a minimum, and its search for lower states, in the DFT code, 17 runs (65 atoms): 652 to 6,088 s each on 16 vCPUs (AMD EPYC, AMD EPYC 9755, Intel Xeon, Intel Xeon 6975P-C).", "PBEsol points that settle a saddle, and its search for lower states, in the DFT code, 11 runs (65 atoms): 1,321 to 5,273 s each on 16 vCPUs (AMD EPYC, Intel Xeon, Intel Xeon 6975P-C, Intel Xeon Platinum 8488C).", "PBEsol single point of a clean slab, with the search for lower states, in the DFT code (64 atoms): 694 s on 16 vCPUs (Intel Xeon).", "PBEsol states of a free atom in the DFT code (1 atoms): 30 s on 8 vCPUs (AMD EPYC).", "PBEsol single points for the adatom's vibrations in the DFT code, 2 runs (65 atoms): 563 to 732 s each on 16 vCPUs (AMD EPYC 9755).", "r²SCAN+rVV10 single point of a clean slab, with the search for lower states, in the DFT code (64 atoms): 1,169 s on 16 vCPUs (AMD EPYC 9755).", "r²SCAN+rVV10 states of a free atom in the DFT code (1 atoms): 242 s on 8 vCPUs (AMD EPYC).", "convergence of a site or saddle in the DFT code, with no result as it ran out of memory, 5 runs: 1,453 to 5,257 s each on 16 vCPUs (AMD EPYC, Intel Xeon).", "r²SCAN+rVV10 points that settle a saddle, and its search for lower states, in the DFT code, 5 runs (65 atoms): 1,111 to 5,834 s each on 32 vCPUs (AMD EPYC, Intel Xeon).", "r²SCAN+rVV10 points that settle a minimum, and its search for lower states, in the DFT code, 4 runs (65 atoms): 1,279 to 3,594 s each on 16 vCPUs (Intel Xeon).", "r²SCAN+rVV10 single points that steer the search in the DFT code (65 atoms): 655 s on 16 vCPUs (AMD EPYC).", "search for sites and paths on the learned potential PET-MAD-S v1.6.0, corrected to the DFT points so far (65 atoms): 607 s on 8 vCPUs (AMD EPYC).", "RPBE relaxation of a bulk metal in the DFT code (2 atoms): 9 s on 8 vCPUs (AMD EPYC).", "RPBE relaxation of a clean slab, 2 runs (64 atoms): 71 to 881 s each on 16 vCPUs (Intel Xeon, Intel Xeon 6975P-C).", "RPBE single point of a clean slab, with the search for lower states, in the DFT code (64 atoms): 1,056 s on 16 vCPUs (AMD EPYC 9755).", "RPBE states of a free atom in the DFT code (1 atoms): 49 s on 8 vCPUs (AMD EPYC).", "RPBE points that settle a saddle, and its search for lower states, in the DFT code, 5 runs (65 atoms): 1,466 to 3,276 s each on 16 vCPUs (Intel Xeon).", "RPBE points that settle a minimum, and its search for lower states, in the DFT code, 3 runs (65 atoms): 849 to 4,978 s each on 16 vCPUs (AMD EPYC, Intel Xeon)."]}